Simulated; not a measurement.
{"formula": "PbBiO2F", "space_group": "P3m1", "property": "relaxed structure and formation energy", "method": {"name": "r²SCAN+rVV10", "program": "dft", "known_error": "On layered crystals in our tests, it missed measured formation enthalpies by 0.08 eV per atom and volumes by 1.9% on average."}, "notes": ["The values with spin–orbit coupling rest on a further run, with no atom moved. All the others leave it out. In our tests on four compounds of Pb, formation energies lay 0.12 eV per atom below measured enthalpies on average without the coupling, and 0.03 below with it.", "The hull is built from a list of measured and predicted phases of these elements, in the same method. Most of those were relaxed by a learned potential and then loosely by DFT, which in a few left the potential's cell as it was.", "Without spin–orbit coupling, which lowers free atoms of Tl, Pb, Bi and Po, the cohesive energy is too high.", "A label such as O1 counts that element's sites, in the structure's order.", "The formation energy is relative to fcc Pb, rhombohedral Bi, O₂ molecules and F₂ molecules.", "Without spin–orbit coupling, a wide gap in r²SCAN+rVV10 of an oxide of Bi is typically within about 10% of the measured edge of absorption.", "With spin–orbit coupling a gap in r²SCAN+rVV10 is usually too narrow, so it needn't be nearer the real one than the gap without."], "values": {"formation_energy_eV_per_atom": -1.686, "energy_above_hull_meV_per_atom": 34, "cohesive_energy_eV_per_atom": 4.13, "band_gap_eV": 2.51, "gap_is_direct": false, "least_direct_gap_eV": 2.87, "density_g_per_cm3": 9.36, "volume_Å3_per_atom": 16.58, "magnetic_order": "none", "formation_energy_with_spin_orbit_eV_per_atom": -1.538, "band_gap_with_spin_orbit_eV": 2.34, "least_direct_gap_with_spin_orbit_eV": 2.7, "dimensions_of_bonding": 2, "is_polar": true, "nearest_neighbours_Å": {"Bi–O": 2.15, "Pb–O": 2.39, "Bi–F": 2.65}, "neighbours": {"Pb": "4 O (1 at 2.39 and 3 at 2.41 Å) [PbO₄, all to one side, with angles of 71 and 110°]", "Bi": "4 O (1 at 2.15 and 3 at 2.35 Å) and 3 F at 2.65 Å", "O1": "3 Bi at 2.35 Å and 1 Pb at 2.39 Å", "O2": "1 Bi at 2.15 Å and 3 Pb at 2.41 Å", "F": "3 Bi at 2.65 Å"}, "shortest_distances_of_other_pairs_Å": {"Pb–Bi": 3.71, "Pb–Pb": 3.96, "Bi–Bi": 3.96}, "lowest_mixture_of_other_formulas": [{"formula": "BiOF", "space_group": "P4/nmm", "share_of_atoms": 0.6, "formation_energy_eV_per_atom": -2.012, "structure_is_from": "the Materials Project"}, {"formula": "PbO", "space_group": "P4/nmm", "share_of_atoms": 0.4, "formation_energy_eV_per_atom": -1.271, "structure_is_from": "the Materials Project"}], "energy_above_that_mixture_meV_per_atom": 29}, "structure": {"cell": {"a": 3.955, "c": 6.118}, "sites": [["Pb", "1a", 0, 0, 0], ["Bi", "1b", "1/3", "2/3", 0.4772], ["O", "1a", 0, 0, 0.3899], ["O", "1b", "1/3", "2/3", 0.1262], ["F", "1c", "2/3", "1/3", 0.6965]], "relaxed_in": "r²SCAN+rVV10", "before_relaxation": {"source": "a calculated one from the Materials Project", "space_group": "Cm", "cell": {"a": 6.925, "b": 4.009, "c": 6.512, "beta": 90.98}, "sites": [["Pb", "2a", 0, 0, 0], ["Bi", "2a", 0.3237, 0, 0.547], ["O", "2a", 0.3299, 0, 0.8874], ["O", "2a", 0.9925, 0, 0.6365], ["F", "2a", 0.6553, 0, 0.3535]]}}, "notes_on_the_results": {"notes": ["DFT reaches this structure both by itself and after a learned potential has taken the relaxation's first steps. No distortion of lower symmetry was looked for, except any that an order of spins or orbitals brings, so the crystal may be unstable against one.", "The crystal's relaxation began in space group Cm with 5 atoms in the primitive cell, and ended within 0.03 Å of the higher symmetry of space group P3m1.", "The strongest bonds, judged by their lengths, form layers, and the shortest contact between those is Pb–F at 2.94 Å.", "The crystal lies 34 meV per atom above another structure of this formula, one from our own calculations in space group R3. That structure has a formation energy of −1.720 eV per atom and 17.6 Å³ per atom, and is listed with 15 atoms in its primitive cell. On its own mesh of k-points, that structure's gap is 3.1 eV in r²SCAN+rVV10.", "No moments survive from a start with parallel spins.", "The band gap is indirect, from Γ to L. The least direct gap lies at L."]}, "run_times": {"relaxation_and_ground_state": ["r²SCAN+rVV10 single point, 3 runs (5 atoms): from 6 s (75 k-points) to 36 s (108 k-points, spin-polarised) on 4 vCPUs (Intel Xeon), summing to 73 s.", "r²SCAN+rVV10 relaxation, 3 runs (5 atoms): from 17 s (75 k-points, 4 steps) to 2.4 min (108 k-points, 11 steps) on 4 vCPUs (Intel Xeon), summing to 4.2 min.", "r²SCAN+rVV10 relaxation (5 atoms, 432 k-points, 2 steps): 11 s on 16 vCPUs (Intel Xeon).", "r²SCAN+rVV10 single point with band energies, 2 runs (5 atoms, 120 k-points): 11 s (bands at 44 k-points) and 15 s (bands at 195 k-points) on 4 vCPUs (Intel Xeon).", "r²SCAN+rVV10+SOC single point with band energies (5 atoms, 75 k-points, bands at 11 k-points): 28 s on 4 vCPUs (Intel Xeon).", "r²SCAN+rVV10+SOC single point with band energies (5 atoms, 75 k-points, with a search for the band edges): 75 s on 16 vCPUs (Intel Xeon).", "Together these used 48 vCPU-minutes."]}}